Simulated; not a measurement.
{"formula": "Y3NiIr2In3", "space_group": "P-62m", "property": "relaxed structure and formation energy", "method": {"name": "r²SCAN", "program": "dft", "known_error": "On alloys and other crystals with few anions or none in our tests, it missed measured formation enthalpies by 0.05 eV per atom and volumes by 1.5% on average. Its competing phases and elements may have used any of our builds. Put on one zero, their energies agreed within 0.13 meV per atom in nine of ten, but about one magnetic run in fifty ended in another state."}, "notes": ["A learned potential took the relaxation's first steps, and DFT finished it. No distortion of lower symmetry was looked for, except any that an order of spins or orbitals brings, so the crystal may be unstable against one.", "The values with spin–orbit coupling rest on a further run, with no atom moved. All the others leave it out.", "The hull is built from a list of measured and predicted phases of these elements, in the same method. Most of those were relaxed by a learned potential and then loosely by DFT, which in a few left the potential's cell as it was.", "In our tests the cohesive energies of 22 transition metals missed by 0.4 eV per atom on average, and a compound carries its elements' errors in proportion.", "The states at the Fermi level are averaged over about 0.1 eV.", "The formation energy is relative to hcp Y (ferromagnetic in r²SCAN, unlike the real metal; the moments lower that metal by about 40 meV per Y atom), ferromagnetic fcc Ni, fcc Ir and tetragonal In.", "Our list of phases has no other structure of this formula, so none was compared."], "values": {"formation_energy_eV_per_atom": -0.744, "energy_above_hull_meV_per_atom": 0, "cohesive_energy_eV_per_atom": 5.02, "band_gap_eV": 0.0, "states_at_fermi_level_per_eV_per_atom": 0.55, "unenhanced_sommerfeld_coefficient_mJ_per_K2_per_mol_of_atoms": 1.31, "density_g_per_cm3": 9.42, "volume_Å3_per_atom": 20.65, "magnetic_order": "none", "formation_energy_with_spin_orbit_eV_per_atom": -0.735, "band_gap_with_spin_orbit_eV": 0.0, "states_at_fermi_level_with_spin_orbit_per_eV_per_atom": 0.56, "dimensions_of_bonding": 3, "is_polar": false, "nearest_neighbours_Å": {"Ni–In": 2.66, "Ir–In": 2.87, "Y–Ir": 2.96}, "neighbours": {"Y": "4 Ir at 2.96 Å, 1 Ni at 3.09 Å and 6 In (2 at 3.19 and 4 at 3.30 Å)", "Ni": "6 In at 2.66 Å and 3 Y at 3.09 Å", "Ir": "3 In at 2.87 Å and 6 Y at 2.96 Å", "In": "2 Ni at 2.66 Å, 2 Ir at 2.87 Å, 6 Y (2 at 3.19 and 4 at 3.30 Å) and 2 In at 3.20 Å"}, "shortest_distances_of_other_pairs_Å": {"Y–Y": 3.83, "Ni–Ni": 3.83, "Ir–Ir": 3.83}, "lowest_mixture_of_other_formulas": [{"formula": "Y3Ir2In4", "space_group": "P-6", "share_of_atoms": 0.5, "formation_energy_eV_per_atom": -0.767, "structure_is_by_analogy": true}, {"formula": "Y2Ir2In", "space_group": "Immm", "share_of_atoms": 0.278, "formation_energy_eV_per_atom": -0.849, "structure_is_from": "OQMD"}, {"formula": "YNi2In", "space_group": "Pmma", "share_of_atoms": 0.222, "formation_energy_eV_per_atom": -0.466, "structure_is_by_analogy": true}], "energy_above_that_mixture_meV_per_atom": -21}, "structure": {"cell": {"a": 7.486, "c": 3.829}, "sites": [["Y", "3f", 0.4121, 0, 0], ["Ni", "1a", 0, 0, 0], ["Ir", "2d", "1/3", "2/3", 0.5], ["In", "3g", 0.7529, 0, 0.5]], "relaxed_in": "r²SCAN", "before_relaxation": {"source": "a calculated one from the Open Quantum Materials Database", "space_group": "P-62m", "cell": {"a": 7.54, "c": 3.838}, "sites": [["Y", "3f", 0.4113, 0, 0], ["Ni", "1a", 0, 0, 0], ["Ir", "2d", "1/3", "2/3", 0.5], ["In", "3g", 0.7516, 0, 0.5]]}}, "notes_on_the_results": {"notes": ["The relaxed crystal is itself among the listed phases, one from OQMD.", "No lower state came from starting with parallel spins."]}, "run_times": {"relaxation_and_ground_state": ["The learned potential PET-OMat, first guess at the structure, which DFT may not use (9 atoms): 8 s on 4 vCPUs (Intel Xeon).", "r²SCAN single point, 5 runs (9 atoms): from 9 s (225 k-points, light settings) to 19 s (225 k-points, spin-polarised, light settings) on 4 vCPUs (AMD EPYC), summing to 74 s.", "r²SCAN relaxation (9 atoms, 250 k-points, 5 steps): 28 s on 4 vCPUs (AMD EPYC).", "r²SCAN relaxation (9 atoms, 637 k-points, 5 steps): 14 s on 16 vCPUs (AMD EPYC).", "r²SCAN single point with band energies (9 atoms, 270 k-points, bands at 128 k-points): 10 s on 16 vCPUs (AMD EPYC).", "r²SCAN single point with density of states (9 atoms, 128 k-points, 1,024-point k-mesh for the density of states): 23 s on 4 vCPUs (AMD EPYC).", "r²SCAN+SOC single point with density of states (9 atoms, 128 k-points, 1,024-point k-mesh for the density of states): 22 s on 16 vCPUs (AMD EPYC).", "Together these used 21 vCPU-minutes."]}}